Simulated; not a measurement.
{"property": "how strain changes a point defect's energies", "host": "WC-type TaN", "formula": "TaN", "defect": "Ni on a site of Ta", "symbol": "Ni_Ta", "method": "Plane-wave PAW DFT, in a supercell of 96 sites with 5×5×4 k-points, Methfessel–Paxton smearing of 0.2 eV and the defect's own symmetry, at 0 K and without vibrations, dispersion or spin–orbit coupling. It started on that site and was rattled and relaxed, and no other site was searched. PBEsol relaxed the atoms to 0.005 eV/Å without strain, and to 0.01 at each strain of the series. r²SCAN and RPBE each moved the atoms again, without strain. Each method has its own lattice and elastic constants, and its cutoff's middle is 510 eV in PBEsol, 570 eV in r²SCAN and 510 eV in RPBE. Each relaxed cell was searched for lower electronic states of that symmetry. A strained one starts from the unstrained structure and magnetic order, so another form may come lower under strain. Dipoles come from the stress less the perfect supercell's, averaged over the defect's own symmetry.", "known_error": "On about 4×4×4 k-points the main method (PBEsol, or RPBE in Fe, Co and Ni) missed 63 measured volumes of solutes and vacancies in elemental metals by just over 25% of their mean size on average, with every clear sign right, which narrowly fails a mark that was set beforehand. It was worst in iron and for both vacancies that were checked, whose contractions came out about twice the measured ones. No compound was checked. The series' departures from straight lines depend on the k-mesh, and are unsure.", "definitions": "Strain and stress are positive in tension. The conventional cell's a lies along x and its b in the plane of x and y, and tensors are listed as xx, yy, zz, yz, xz and xy. The elastic dipole is minus the formation energy's slope in the strain, with the atoms' chemical potentials fixed. The relaxation volume is that energy's slope in the pressure, where 1 Å³ is 6.24 meV/GPa. It's the crystal's change of volume at a fixed number of sites. An atom's listed neighbours are only its nearest, and may leave out bonds that are over about a tenth longer. Under biaxial strain the crystal is a film on the named plane with a free face, and under uniaxial stress a bar along the named direction with free sides, both by linear elasticity.", "notes": ["In this host the slopes under biaxial strain or uniaxial stress may depend on the k-mesh. In three of eight repeats on a finer k-mesh in non-cubic metals, a single defect's slope under biaxial strain or uniaxial stress moved by 12 to 17%, while its volume held.", "At some strains the program doubted the state or energy of the defect (carriers_across_gap)."], "host_crystal": {"space_group": "P-6m2", "a_b_c_Å": {"PBEsol": [2.924, 2.924, 2.871], "r²SCAN": [2.936, 2.936, 2.885], "RPBE": [2.964, 2.964, 2.913]}, "volume_per_atom_Å3": {"PBEsol": 10.63, "r²SCAN": 10.77, "RPBE": 11.08}, "bulk_modulus_GPa": {"PBEsol": 359, "r²SCAN": 356, "RPBE": 319}, "elastic_constants_in_PBEsol_GPa": {"C11": 666, "C12": 216, "C13": 156, "C33": 852, "C44": 254, "C66": 225}}, "structure_in_PBEsol": {"point_group_within_0.04_Å": "3m", "in_words": "One Ni has 3 N at 2.14 Å, and lies 0.25 Å from a site of Ta, which in the perfect crystal has 6 neighbours at a mean 2.22 Å.", "nearest_atoms_Å": ["Ni 0.00 0.00 0.00", "N 1.52 -0.88 1.22", "N -1.52 -0.88 1.22", "N 0.00 1.76 1.22"]}, "Bader_charges_and_volumes_in_PBEsol": "Ni +0.31 e and 10.8 Å³; the perfect host's N -1.57 e and 9.6 Å³; the perfect host's Ta +1.57 e and 11.6 Å³", "elastic_dipole_eV": {"PBEsol": [-3.0, -3.0, -11.9, 0.0, 0.0, 0.0], "r²SCAN": [-2.8, -2.8, -11.8, 0.0, 0.0, 0.0], "RPBE": [-1.6, -1.6, -10.5, 0.0, 0.0, 0.0]}, "relaxation_volume_Å3": {"PBEsol": -2.5, "r²SCAN": -2.5, "RPBE": -2.1}, "slopes_of_the_formation_energy": {"meV_per_%_of_biaxial_strain": {"(0 0 1)": {"PBEsol": 17, "r²SCAN": 16, "RPBE": -2}}, "meV_per_%_of_strain_under_uniaxial_stress": {"[1 0 0]": {"PBEsol": 6, "r²SCAN": 6, "RPBE": -1}}}, "agreement_of_the_methods": "Each of the defect's volumes and slopes has 3 methods. Of the 2 that aren't close to zero, they differ on the sign of 1 (the biaxial slope for the defect on (0 0 1)), and their range is a median 64% of the largest size.", "series_in_PBEsol": {"hydrostatic_pressure": {"volume_change_%": [-1.5, 0.0, 1.5], "pressure_GPa": [5.57, 0.0, -5.19], "defect": {"change_in_formation_energy_meV": [-90, 0, 78], "mean_distance_from_Ni_to_its_3_nearest_N_Å": [2.131, 2.141, 2.15]}}, "biaxial_strain_on_(0 0 1)": {"strain_%": [-2.0, -1.0, 0.0, 1.0, 2.0], "stress_GPa": [-17.87, -8.59, 0.0, 7.93, 15.24], "volume_change_per_unit_strain": 1.63, "defect": {"change_in_formation_energy_meV": [-86, -30, 0, 4, -17], "mean_distance_from_Ni_to_its_3_nearest_N_Å": [2.101, 2.121, 2.141, 2.162, 2.186]}}, "uniaxial_stress_along_[1 0 0]": {"strain_%": [-1.0, 0.0, 1.0], "stress_GPa": [-6.01, 0.0, 5.63], "volume_change_per_unit_strain": 0.58, "defect": {"change_in_formation_energy_meV": [-7, 0, 5], "mean_distance_from_Ni_to_its_3_nearest_N_Å": [2.133, 2.141, 2.148]}}}, "run_times": ["PBEsol relaxation, in the DFT code (96 atoms): 63 s on 32 vCPUs (Intel Xeon).", "PBEsol relaxation and search for lower states of the perfect supercell, in the DFT code (96 atoms): 102 s on 32 vCPUs (AMD EPYC).", "PBEsol relaxation and search for lower states, in the DFT code (96 atoms): 968 s on 32 vCPUs (AMD EPYC 9755).", "PBEsol relaxations and searches for lower states under strain of the perfect supercell, in the DFT code, 3 runs (96 atoms): 244 to 500 s each on 32 vCPUs (AMD EPYC).", "PBEsol relaxations and searches for lower states under strain, in the DFT code, 3 runs (96 atoms): 1,303 to 4,243 s each on 32 vCPUs (Intel Xeon).", "PBEsol relaxations and searches for lower states under strain, in the DFT code, in which at least one calculation stopped for want of memory (96 atoms): 1,813 s on 32 vCPUs (Intel Xeon).", "r²SCAN relaxation and search for lower states of the perfect supercell, in the DFT code (96 atoms): 177 s on 32 vCPUs (AMD EPYC).", "r²SCAN relaxation and search for lower states, in the DFT code (96 atoms): 2,018 s on 32 vCPUs (AMD EPYC 9755).", "RPBE relaxation and search for lower states of the perfect supercell, in the DFT code (96 atoms): 99 s on 32 vCPUs (AMD EPYC).", "RPBE relaxation and search for lower states, in the DFT code (96 atoms): 819 s on 32 vCPUs (AMD EPYC 9755)."]}